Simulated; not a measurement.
{"material": "Bi(0001) on CaO(001) (rock salt structure)", "family": "metal films on oxides and halides", "design": {"metal": "Bi(0001)", "substrate": "CaO(001)"}, "interface": "Bi(0001) on CaO(001) (rock salt structure)", "metal_structure": "α-arsenic", "model": "A clean film on a clean face, at 0 K. It is strained to a common cell with at least six of its atoms to a layer, and never to a smaller one or a multiple of that, even where the two lattices match, so it usually meets the face at many different sites. The work of adhesion is the work to part them, or twice the metal's surface energy if that is less. The contact angle follows from it by the Young–Dupré equation.", "method": "r²SCAN+rVV10 with PAW, in the DFT code. The learned potential PET-MAD searched for the face's reconstruction and the film's placing, and DFT relaxed the lowest that it found, with the ceramic's lower half held and the film's outer layers rigid. There is no dipole correction. Each material's crystal, the ceramic's surface energy and the metal's were calculated once beforehand, and aren't among this design's timed runs. The crystals are from the DFT code, and a surface energy whose method isn't given above is from the DFT code.", "check_against_measurements": {"summary": "The work of adhesion was compared with published wetting, mostly read at second hand (Harding 1970, Ogino 1973, Li 1992, Gladkikh 2015, and others). Nearly all is of liquid drops, whose works were divided by 0.78, the median ratio of the liquids' measured tensions to the calculated surface energies. On 46 pairs, changes were 0.73 J/m² off, against 0.84 for predicting none, but changes of substrate alone were no better than predicting none, and Fe, Co and Ni on silica came out about 1 J/m² too low. So the least change is supported only for a change of metal. A single contact angle, fitted to all pairs, does better, at 0.60. Pairs that reacted in the laboratory were left out, though some are allowed here, such as Ti on MgO. The angle was not scored, and the height and the barrier are unchecked. Three pairs that were found later, on Y₂O₃ and BaTiO₃, were missed by 0.4 to 0.6 J/m², and leave those figures nearly as they are. Only 16 of the listed crystals were compared, so the rest are unchecked, as are films of Sb, Bi and compounds.", "properties": {"work of adhesion": {"bar": "missed, with an error in a change of 0.73 J/m² where at most 0.45 was allowed, and 73% of signs right where 80% were needed", "least_change_taken_as_resolved": "0.8 J/m²"}}, "failed": {"a work of adhesion's change between two substrates": "an error in a change of 0.68 J/m², against a bar of 0.45 and 0.60 for predicting no change"}}, "warnings": ["There is no spin–orbit coupling, which weakens the bonds of metallic bismuth, and lowers the conduction edge of a compound of lead or bismuth."], "work_of_adhesion_J_per_m2": 0.36, "work_to_part_J_per_m2": 0.36, "work_to_part_before_sides_relax_J_per_m2": 0.36, "work_to_part_by_PET_MAD_J_per_m2": 0.2, "given_back_as_sides_relax_J_per_m2": {"film": 0.0, "ceramic": 0.0}, "contact_angle_degrees": 81, "metal_surface_energy_J_per_m2": 0.31, "ceramic_surface_energy_mean_of_both_faces_J_per_m2": 0.93, "first_layer_above_highest_ceramic_atom_angstrom": 3.19, "first_layer_to_nearest_ceramic_atom": {"Bi–Ca": {"least_angstrom": 3.45, "mean_angstrom": 3.51, "film_atoms": 7, "film_atoms_near_the_least": 7, "near_means_within_angstrom": 0.35}, "Bi–O": {"least_angstrom": 3.41, "mean_angstrom": 3.51, "film_atoms": 7, "film_atoms_near_the_least": 7, "near_means_within_angstrom": 0.35}}, "in_the_top_angstrom_of_a_cell_of_the_bare_face": "1 Ca and 1 O", "area_angstrom2": 125.7, "film_principal_strains": [0.0573, -0.0407], "angle_as_laid_between_film_shortest_in_plane_bond_and_face_shortest_repeat_degrees": 12.5, "k_mesh": [5, 1, 1], "electron_barrier_with_HSE06_edges_eV": 3.79, "ceramic_HSE06_gap_on_its_mesh_eV": 5.31, "barrier_range_over_the_middle_atoms_eV": 0.16, "barrier_definition": "The bulk's HSE06 conduction edge, lined up on the electrostatic potential at the slab's middle atoms, less the slab's r²SCAN+rVV10 Fermi level. The range is the span of those atoms' line-ups. That span is between single sites of a thin, relaxed slab, and isn't the mean's error. In 173 test designs the innermost atoms alone moved the mean by at most about 0.25 eV.", "crystals": ["Bi is indexed in R-3m, with a = 4.521 Å, c = 12.034 Å, as DFT relaxed it. It started from the Crystallography Open Database's entry 9009658, which PET-MAD relaxed first."], "structure_relaxed_by_PET_MAD": {"cell_angstrom": [[3.38, 3.38, 0.0], [-20.279, 16.899, 0.0], [0.0, 0.0, 31.485]], "elements": ["Ca", "Ca", "Ca", "Ca", "Ca", "Ca", "Ca", "Ca", "Ca", "Ca", "Ca", "O", "O", "O", "O", "O", "O", "O", "O", "O", "O", "O", "Ca", "Ca", "Ca", "Ca", "Ca", "Ca", "Ca", "Ca", "Ca", "Ca", "Ca", "O", "O", "O", "O", "O", "O", "O", "O", "O", "O", "O", "Ca", "Ca", "Ca", "Ca", "Ca", "Ca", "Ca", "Ca", "Ca", "Ca", "Ca", "O", "O", "O", "O", "O", "O", "O", "O", "O", "O", "O", "Ca", "Ca", "Ca", "Ca", "Ca", "Ca", "Ca", "Ca", "Ca", "Ca", "Ca", "O", "O", "O", "O", "O", "O", "O", "O", "O", "O", "O", "Bi", "Bi", "Bi", "Bi", "Bi", "Bi", "Bi", "Bi", "Bi", "Bi", "Bi", "Bi", "Bi", "Bi", "Bi", "Bi", "Bi", "Bi", "Bi", "Bi", "Bi", "Bi", "Bi", "Bi", "Bi", "Bi", "Bi", "Bi", "Bi", "Bi", "Bi", "Bi", "Bi", "Bi", "Bi", "Bi", "Bi", "Bi", "Bi", "Bi", "Bi", "Bi"], "positions_angstrom": [[-15.209, 18.588, 5.5], [-11.829, 15.208, 5.5], [-15.209, 15.208, 5.5], [-8.45, 11.829, 5.5], [-11.829, 11.829, 5.5], [-5.07, 8.449, 5.5], [-8.45, 8.449, 5.5], [-1.69, 5.069, 5.5], [-5.07, 5.069, 5.5], [-18.589, 18.588, 5.5], [-1.69, 1.689, 5.5], [-16.899, 20.278, 5.522], [-13.519, 16.898, 5.522], [-16.899, 16.898, 5.522], [-10.139, 13.518, 5.522], [-13.519, 13.518, 5.522], [-6.76, 10.139, 5.522], [-10.139, 10.139, 5.522], [-3.38, 6.759, 5.522], [-6.76, 6.759, 5.522], [0.0, 3.379, 5.522], [-3.38, 3.379, 5.522], [-16.899, 16.899, 7.859], [-13.519, 13.519, 7.859], [-13.519, 16.899, 7.859], [-10.139, 10.139, 7.859], [-10.139, 13.519, 7.859], [-6.76, 6.76, 7.859], [-6.76, 10.139, 7.859], [-3.38, 3.38, 7.859], [-3.38, 6.76, 7.859], [0.0, 0.0, 7.859], [0.0, 3.38, 7.859], [-15.209, 18.589, 7.859], [-11.829, 15.209, 7.859], [-15.209, 15.209, 7.859], [-8.45, 11.829, 7.859], [-11.829, 11.829, 7.859], [-5.07, 8.45, 7.859], [-8.45, 8.45, 7.859], [-1.69, 5.07, 7.859], [-5.07, 5.07, 7.859], [1.69, 1.69, 7.859], [-1.69, 1.69, 7.859], [-15.208, 18.589, 10.278], [-11.831, 15.208, 10.277], [-15.212, 15.21, 10.276], [-8.449, 11.833, 10.278], [-11.828, 11.83, 10.278], [-5.07, 8.45, 10.278], [-8.448, 8.452, 10.278], [-1.689, 5.07, 10.276], [-5.071, 5.071, 10.277], [1.692, 1.693, 10.276], [-1.688, 1.692, 10.276], [3.385, 3.384, 10.268], [-13.521, 16.899, 10.266], [-16.9, 16.902, 10.271], [-10.14, 13.525, 10.271], [-13.52, 13.518, 10.27], [-6.756, 10.143, 10.27], [-10.136, 10.144, 10.267], [-3.379, 6.759, 10.267], [-6.761, 6.762, 10.27], [0.003, 3.386, 10.267], [-3.379, 3.383, 10.271], [-16.899, 16.902, 12.69], [-13.524, 13.515, 12.676], [-13.524, 16.896, 12.674], [-10.133, 10.148, 12.68], [-10.137, 13.523, 12.691], [-6.76, 6.761, 12.686], [-6.754, 10.145, 12.679], [-3.377, 3.38, 12.678], [-3.381, 6.756, 12.677], [-20.271, 16.907, 12.675], [0.007, 3.386, 12.681], [-15.207, 18.59, 12.596], [-11.836, 15.207, 12.593], [-15.218, 15.204, 12.589], [-8.438, 11.843, 12.591], [-11.824, 11.836, 12.594], [-5.07, 8.447, 12.59], [-8.442, 8.458, 12.594], [-1.687, 5.073, 12.592], [-5.074, 5.067, 12.591], [-18.578, 18.601, 12.591], [-1.679, 1.702, 12.59], [-14.422, 16.072, 16.172], [-30.347, 32.03, 16.171], [-19.764, 21.381, 16.204], [-15.435, 20.402, 16.175], [-25.098, 26.677, 16.178], [-20.708, 25.718, 16.192], [-26.032, 31.01, 16.193], [-16.268, 17.882, 17.735], [-11.902, 16.937, 17.76], [-21.582, 23.203, 17.779], [-17.235, 22.231, 17.771], [-26.896, 28.505, 17.777], [-22.558, 27.533, 17.744], [-27.832, 32.88, 17.736], [-13.886, 18.881, 20.361], [-12.92, 14.535, 20.361], [-19.197, 24.192, 20.361], [-18.231, 19.846, 20.361], [-24.508, 29.503, 20.361], [-23.542, 25.157, 20.361], [-28.854, 30.468, 20.361], [-14.691, 16.306, 21.974], [-30.624, 32.239, 21.974], [-20.002, 21.617, 21.974], [-15.656, 20.651, 21.974], [-25.313, 26.928, 21.974], [-20.967, 25.962, 21.974], [-26.278, 31.273, 21.974], [-16.461, 18.076, 24.372], [-12.116, 17.11, 24.372], [-21.772, 23.387, 24.372], [-17.427, 22.421, 24.372], [-27.083, 28.698, 24.372], [-22.738, 27.732, 24.372], [-28.049, 33.044, 24.372], [-13.886, 18.881, 25.985], [-12.92, 14.535, 25.985], [-19.197, 24.192, 25.985], [-18.231, 19.846, 25.985], [-24.508, 29.503, 25.985], [-23.542, 25.157, 25.985], [-28.854, 30.468, 25.985]]}, "structure_relaxed_by_DFT": {"cell_angstrom": [[3.38, 3.38, 0.0], [-20.279, 16.899, 0.0], [0.0, 0.0, 31.485]], "elements": ["Ca", "Ca", "Ca", "Ca", "Ca", "Ca", "Ca", "Ca", "Ca", "Ca", "Ca", "O", "O", "O", "O", "O", "O", "O", "O", "O", "O", "O", "Ca", "Ca", "Ca", "Ca", "Ca", "Ca", "Ca", "Ca", "Ca", "Ca", "Ca", "O", "O", "O", "O", "O", "O", "O", "O", "O", "O", "O", "Ca", "Ca", "Ca", "Ca", "Ca", "Ca", "Ca", "Ca", "Ca", "Ca", "Ca", "O", "O", "O", "O", "O", "O", "O", "O", "O", "O", "O", "Ca", "Ca", "Ca", "Ca", "Ca", "Ca", "Ca", "Ca", "Ca", "Ca", "Ca", "O", "O", "O", "O", "O", "O", "O", "O", "O", "O", "O", "Bi", "Bi", "Bi", "Bi", "Bi", "Bi", "Bi", "Bi", "Bi", "Bi", "Bi", "Bi", "Bi", "Bi", "Bi", "Bi", "Bi", "Bi", "Bi", "Bi", "Bi", "Bi", "Bi", "Bi", "Bi", "Bi", "Bi", "Bi", "Bi", "Bi", "Bi", "Bi", "Bi", "Bi", "Bi", "Bi", "Bi", "Bi", "Bi", "Bi", "Bi", "Bi"], "positions_angstrom": [[-15.209, 18.588, 5.5], [-11.829, 15.208, 5.5], [-15.209, 15.208, 5.5], [-8.45, 11.829, 5.5], [-11.829, 11.829, 5.5], [-5.07, 8.449, 5.5], [-8.45, 8.449, 5.5], [-1.69, 5.069, 5.5], [-5.07, 5.069, 5.5], [-18.589, 18.588, 5.5], [-1.69, 1.689, 5.5], [-16.899, 20.278, 5.522], [-13.519, 16.898, 5.522], [-16.899, 16.898, 5.522], [-10.139, 13.518, 5.522], [-13.519, 13.518, 5.522], [-6.76, 10.139, 5.522], [-10.139, 10.139, 5.522], [-3.38, 6.759, 5.522], [-6.76, 6.759, 5.522], [0.0, 3.379, 5.522], [-3.38, 3.379, 5.522], [-16.899, 16.899, 7.859], [-13.519, 13.519, 7.859], [-13.519, 16.899, 7.859], [-10.139, 10.139, 7.859], [-10.139, 13.519, 7.859], [-6.76, 6.76, 7.859], [-6.76, 10.139, 7.859], [-3.38, 3.38, 7.859], [-3.38, 6.76, 7.859], [0.0, 0.0, 7.859], [0.0, 3.38, 7.859], [-15.209, 18.589, 7.859], [-11.829, 15.209, 7.859], [-15.209, 15.209, 7.859], [-8.45, 11.829, 7.859], [-11.829, 11.829, 7.859], [-5.07, 8.45, 7.859], [-8.45, 8.45, 7.859], [-1.69, 5.07, 7.859], [-5.07, 5.07, 7.859], [1.69, 1.69, 7.859], [-1.69, 1.69, 7.859], [-15.208, 18.591, 10.256], [-11.827, 15.208, 10.254], [-15.207, 15.212, 10.252], [-8.451, 11.827, 10.251], [-11.832, 11.829, 10.254], [-5.069, 8.453, 10.254], [-8.448, 8.449, 10.255], [-1.69, 5.069, 10.256], [-5.067, 5.07, 10.252], [1.69, 1.687, 10.253], [-1.694, 1.689, 10.251], [3.378, 3.38, 10.27], [-13.517, 16.9, 10.268], [-16.897, 16.9, 10.274], [-10.14, 13.518, 10.271], [-13.52, 13.521, 10.273], [-6.76, 10.141, 10.274], [-10.14, 10.138, 10.266], [-3.379, 6.761, 10.269], [-6.757, 6.76, 10.27], [-0.001, 3.377, 10.267], [-3.381, 3.38, 10.274], [-16.896, 16.904, 12.638], [-13.515, 13.521, 12.633], [-13.51, 16.908, 12.619], [-10.148, 10.132, 12.616], [-10.143, 13.513, 12.632], [-6.753, 6.767, 12.628], [-6.761, 10.141, 12.638], [-3.381, 3.376, 12.64], [-3.373, 6.766, 12.621], [-20.284, 16.896, 12.626], [-0.008, 3.37, 12.62], [-15.206, 18.589, 12.591], [-11.832, 15.208, 12.593], [-15.21, 15.209, 12.598], [-8.449, 11.832, 12.594], [-11.828, 11.827, 12.588], [-5.067, 8.448, 12.592], [-8.446, 8.452, 12.591], [-1.692, 5.066, 12.59], [-5.073, 5.069, 12.598], [-18.588, 18.593, 12.594], [-1.69, 1.69, 12.592], [-14.536, 16.089, 15.824], [-30.412, 32.069, 15.832], [-19.762, 21.486, 15.83], [-15.441, 20.479, 15.832], [-25.144, 26.725, 15.824], [-20.791, 25.757, 15.826], [-26.04, 31.132, 15.84], [-16.309, 17.966, 17.422], [-12.002, 16.964, 17.414], [-21.649, 23.253, 17.42], [-17.253, 22.332, 17.412], [-26.912, 28.603, 17.426], [-22.615, 27.596, 17.409], [-27.902, 32.932, 17.422], [-13.851, 18.865, 19.853], [-12.885, 14.52, 19.853], [-19.162, 24.176, 19.853], [-18.196, 19.831, 19.853], [-24.473, 29.487, 19.853], [-23.508, 25.142, 19.853], [-28.819, 30.453, 19.853], [-14.656, 16.29, 21.466], [-30.589, 32.223, 21.466], [-19.967, 21.601, 21.466], [-15.621, 20.636, 21.466], [-25.278, 26.912, 21.466], [-20.932, 25.947, 21.466], [-26.244, 31.258, 21.466], [-16.426, 18.06, 23.864], [-12.081, 17.095, 23.864], [-21.737, 23.372, 23.864], [-17.392, 22.406, 23.864], [-27.048, 28.683, 23.864], [-22.703, 27.717, 23.864], [-28.014, 33.028, 23.864], [-13.851, 18.865, 25.477], [-12.885, 14.52, 25.477], [-19.162, 24.176, 25.477], [-18.196, 19.831, 25.477], [-24.473, 29.487, 25.477], [-23.508, 25.142, 25.477], [-28.819, 30.453, 25.477]]}, "run_times": ["search of a film's placings with PET-MAD (130 atoms): 69 s on 16 vCPUs (AMD EPYC).", "r²SCAN+rVV10 relaxation of a slab, 5 runs (42 to 130 atoms): 48 to 625 s each on 16 vCPUs (AMD EPYC, Intel Xeon).", "r²SCAN+rVV10 relaxation of a joined cell (130 atoms): 163 s on 16 vCPUs (AMD EPYC).", "r²SCAN+rVV10 relaxation of a bare slab, 2 runs (88 atoms): 61 to 113 s each on 16 vCPUs (AMD EPYC).", "r²SCAN+rVV10 relaxation of a bare film in the DFT code, 2 runs (42 atoms): 71 to 85 s each on 16 vCPUs (AMD EPYC).", "r²SCAN+rVV10 single point of a crystal (2 atoms): 5 s on 16 vCPUs (Intel Xeon).", "HSE06 single point of a crystal (2 atoms): 7 s on 16 vCPUs (AMD EPYC).", "r²SCAN+rVV10 single point of a joined cell (130 atoms): 79 s on 16 vCPUs (AMD EPYC)."]}